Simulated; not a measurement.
{"formula": "NiAg2Au8", "space_group": "C2/m", "property": "Mössbauer parameters", "of": {"nucleus": "197Au"}, "method": {"name": "r²SCAN", "program": "dft", "known_error": "Those of linear gold(I) were 11 to 38% too small, and those of square-planar gold(III) up to 1.9 mm/s off, most of all where the measured one is near zero. These runs use the DFT code's usual PAW data, as the ground state did."}, "notes": ["The hyperfine field rests on the calculated magnetic order, leaves out its orbital and dipolar parts, which can be as large, and isn't given as a value. It has hardly been tested at this nucleus, and may be several times off.", "Spin–orbit coupling is left out, which can move the gradients at and beside Au. In our tests it moved some heavy elements' by next to nothing, and Bi's in Bi₂Se₃ by over half.", "The gradients are those of the magnetic state, whose order, uneven filling of the orbitals or slight distortion can give a site a gradient or an asymmetry that the structure's symmetry forbids.", "Where the asymmetry is near 1, the signs and Vzz's axis say little."], "caution": "Some of these results are doubtful; see the notes after them.", "structure": {"cell": {"a": 14.672, "b": 4.08, "c": 6.415, "beta": 104.98}, "sites": [["Ni", "2a", 0, 0, 0], ["Ag", "4i", 0.275, 0, 0.3648], ["Au", "4i", 0.0892, 0, 0.4404], ["Au", "4i", 0.1774, 0, 0.908], ["Au", "4i", 0.3653, 0, 0.8242], ["Au", "4i", 0.4567, 0, 0.2654]], "relaxed_in": "r²SCAN", "starting_structure": "a calculated one from the Alexandria database"}, "values": {"sites": {"Au1": {"isomer_shift_mm_per_s": null, "quadrupole_splitting_mm_per_s": 0.24, "Vzz_1e21_V_per_m2": 2.25, "asymmetry": 0.22, "Vzz_axis": "at 60° to its shortest bond (to Ni)", "contact_hyperfine_field_T": null}, "Au2": {"isomer_shift_mm_per_s": null, "quadrupole_splitting_mm_per_s": 0.22, "Vzz_1e21_V_per_m2": 1.88, "asymmetry": 0.73, "Vzz_axis": "at 73° to its shortest bond (to Ni)", "contact_hyperfine_field_T": null}, "Au3": {"isomer_shift_mm_per_s": null, "quadrupole_splitting_mm_per_s": 0.41, "Vzz_1e21_V_per_m2": 3.43, "asymmetry": 0.9, "Vzz_axis": "at 39° to its shortest bond (to Au)", "contact_hyperfine_field_T": null}, "Au4": {"isomer_shift_mm_per_s": null, "quadrupole_splitting_mm_per_s": 0.31, "Vzz_1e21_V_per_m2": 2.71, "asymmetry": 0.75, "Vzz_axis": "at 50° to its shortest bond (to Au)", "contact_hyperfine_field_T": null}}}, "ground_state": {"method": "r²SCAN", "program": "dft", "energy_above_hull_meV_per_atom": 47, "magnetic_order": "antiferromagnetic", "kind_of_order_is_decided_in_this_method": false}, "notes_on_the_results": {"notes": ["The parameters are for atoms at rest. Velocities are for the γ ray of 77.3 keV. The splitting has the sign of eQVzz, for the ground level's tabulated quadrupole moment Q of +547 mb (Stone, IAEA, INDC(NDS)-0833, 2021). A site's number counts its element's sites in the structure's order.", "At Au1 the isomer shift comes out as +0.04 mm/s.", "At Au1, a coarser mesh of k-points changes the quadrupole splitting by 0.01 mm/s.", "At Au1 the calculation gives a contact hyperfine field of size 5.5 T.", "At Au2 the isomer shift comes out as +0.01 mm/s.", "At Au2 the calculation gives a contact hyperfine field of size 0.7 T.", "At Au3 the isomer shift comes out as +0.12 mm/s.", "At Au3 the calculation gives a contact hyperfine field of size 2.4 T.", "At Au4 the isomer shift comes out as −0.05 mm/s.", "At Au4 the calculation gives a contact hyperfine field of size 0.2 T.", "By Löwdin's projections in the DFT code, Au1's d orbitals hold 9.78 electrons, and dxy + dx²−y² − (dxz + dyz)/2 − dz² is −0.01, with z along the axis of Vzz; Au3's d orbitals hold 9.77 electrons, and dxy + dx²−y² − (dxz + dyz)/2 − dz² is −0.01, with z along the axis of Vzz; Au4's d orbitals hold 9.77 electrons, and dxy + dx²−y² − (dxz + dyz)/2 − dz² is −0.01, with z along the axis of Vzz. These counts move charge from anions to cations, so they compare only between sites with like neighbours, and to about 0.03 electron. A positive imbalance makes Vzz more positive, but uneven p orbitals, which aren't counted, often outweigh it.", "The isomer shift is against a source in Pt, from the density at the nucleus by a straight line that is fitted to the measured shifts of 12 sites. It misses those by nearly a fifth of their range, so the shift isn't given as a value.", "The remaining notes are on the crystal's structure and ground state.", "The magnetic order is undecided, since the lowest states are too close to rank with confidence. Only some starts reach its moments, and DFT often gives such a metal moments that the real one lacks, so this one's may not be real."]}, "run_times": {"this_property": ["r²SCAN single point with electric field gradients (22 atoms, 576 k-points, spin-polarised): 6.4 min on 60 vCPUs (Intel Xeon).", "r²SCAN single point with electric field gradients on a coarser k-mesh as a check (22 atoms, 252 k-points, spin-polarised): 7.6 min on 16 vCPUs (Intel Xeon).", "r²SCAN single point (22 atoms, 288 k-points, spin-polarised): 3.4 min on 16 vCPUs (AMD EPYC).", "Together these used 9.3 vCPU-hours."]}}